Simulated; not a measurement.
{"formula": "C24H27N3O8SZn", "space_group": "P1", "property": "effective masses", "method": {"name": "r²SCAN+rVV10 without spin–orbit coupling or phonons, as the bare bands' conductivity masses, averaged over each edge's carriers at 300 K", "program": "The DFT code and BoltzTraP2 26.3.1"}, "notes": ["A carrier's mass is the harmonic mean over directions.", "The distance to the next band is the least at one k-point, among the states within 0.1 eV of the edge.", "A density-of-states mass gives the effective density of states at 300 K, and can lie under the conductivity mass where a band isn't parabolic.", "Values are capped at 50 mₑ. A heavier mass is only rough, and the interpolation's noise can make it far too light.", "Coordinates of k are in the reciprocal axes of the conventional cell.", "The remaining notes are on the crystal's structure and ground state.", "The gap in r²SCAN+rVV10 is typically 20 to 30% too narrow, by our tests."], "caution": "Some of these results are doubtful; see the notes after them.", "structure": {"cell": {"a": 5.695, "b": 9.082, "c": 11.411, "alpha": 82.53, "beta": 85.12, "gamma": 89.68}, "sites": [["N", "1a", -0.0046, -0.0044, 0.0053], ["N", "1a", 0.0595, 0.7015, 0.3264], ["N", "1a", 0.5926, 0.6242, 0.9291], ["H", "1a", 0.0057, 0.1198, 0.2435], ["H", "1a", 0.1849, 1.0017, 0.6446], ["H", "1a", 0.2072, 0.3679, 0.0825], ["H", "1a", 0.2632, 0.3972, 0.6757], ["H", "1a", 0.2752, 0.083, 0.2228], ["H", "1a", 0.2564, 0.551, 0.9068], ["H", "1a", 0.4283, 0.2398, 0.5185], ["H", "1a", 0.3074, 0.2642, 0.8304], ["H", "1a", 0.3134, 0.098, 0.0181], ["H", "1a", 0.2707, 0.7804, 0.7823], ["H", "1a", 0.3731, 0.7865, 0.3685], ["H", "1a", 0.412, 0.5978, 0.5437], ["H", "1a", 0.3171, 0.1326, 0.4185], ["H", "1a", 0.4649, 0.3398, -0.009], ["H", "1a", 0.4271, 0.4337, 0.2367], ["H", "1a", 0.6205, 0.1811, 0.4029], ["H", "1a", 0.572, 0.8251, 0.1708], ["H", "1a", 0.6332, 0.9836, 0.203], ["H", "1a", 0.6742, 0.495, 0.1394], ["H", "1a", 0.7235, 0.6367, 0.983], ["H", "1a", 0.6433, 0.0644, 0.7832], ["H", "1a", 0.6748, 0.908, 0.9751], ["H", "1a", 0.8753, 0.9858, 0.4653], ["H", "1a", 0.7949, 0.2558, 0.6326], ["H", "1a", 0.7512, 0.5992, 0.2985], ["H", "1a", 0.7625, 0.4034, 0.4679], ["H", "1a", 0.9658, 0.7651, 0.6055], ["Zn", "1a", 0.025, 0.8597, 0.1737], ["C", "1a", 0.0896, 0.4831, 0.5228], ["C", "1a", 0.1098, 0.379, 0.6292], ["C", "1a", 0.163, 0.1869, 0.8578], ["C", "1a", 0.1674, 0.0938, 0.9633], ["C", "1a", 0.2417, 0.6996, 0.3937], ["C", "1a", 0.2311, 0.6737, 0.0516], ["C", "1a", 0.2634, 0.5934, 0.4908], ["C", "1a", 0.3562, 0.95, 0.6359], ["C", "1a", 0.3624, 0.5647, 0.9798], ["C", "1a", 0.3836, 0.4116, 0.0525], ["C", "1a", 0.4046, 0.8258, 0.7141], ["C", "1a", 0.471, 0.1485, 0.4667], ["C", "1a", 0.5246, 0.0108, 0.5466], ["C", "1a", 0.5353, 0.4108, 0.1567], ["C", "1a", 0.6263, 0.7609, 0.7026], ["C", "1a", 0.6563, 0.2631, 0.1867], ["C", "1a", 0.7434, 0.9418, 0.5353], ["C", "1a", 0.7949, 0.8173, 0.6131], ["C", "1a", 0.7948, 0.0763, 0.8327], ["C", "1a", 0.8122, 0.988, 0.94], ["C", "1a", 0.8948, 0.595, 0.3551], ["C", "1a", 0.9023, 0.4855, 0.4507], ["C", "1a", 0.9529, 0.273, 0.6762], ["C", "1a", 0.9724, 0.1798, 0.7885], ["O", "1a", 0.0108, 0.6631, 0.0698], ["O", "1a", 0.1228, 0.0355, 0.253], ["O", "1a", 0.3455, 0.7719, 0.0933], ["O", "1a", 0.5472, 0.1463, 0.171], ["O", "1a", 0.5684, 0.4782, 0.76], ["O", "1a", 0.6726, 0.8747, 0.2191], ["O", "1a", 0.8548, 0.2642, 0.226], ["O", "1a", 0.9483, 0.5938, 0.796], ["S", "1a", 0.6953, 0.5994, 0.7968]], "relaxed_in": "r²SCAN+rVV10", "starting_structure": "a measured one from the Crystallography Open Database"}, "values": {"electron_mass_mₑ": 9.1, "electron_masses_by_direction_mₑ": {"along a": 3.5, "at 5° from [01−1]": 26, "at 11° from [011]": "over 50"}, "electron_density_of_states_mass_mₑ": 7.5, "effective_density_of_conduction_states_at_300_K_per_cm3": 5.1e+20, "conduction_bottom_at": "zone-boundary point k = (0.5, −0.5, 0)", "distance_to_the_next_conduction_band_eV": 1.38, "hole_mass_mₑ": 14, "hole_masses_by_direction_mₑ": {"at 27° from [1−10]": 8.8, "at 18° from the normal to the ab plane": 18, "at 18° from [110]": 23}, "hole_density_of_states_mass_mₑ": 9.8, "effective_density_of_valence_states_at_300_K_per_cm3": 7.7e+20, "valence_top_at": "zone-boundary point k = (0, 0.5, 0.5)", "distance_to_the_next_valence_band_eV": 0.03}, "ground_state": {"method": "r²SCAN+rVV10", "program": "dft", "energy_above_hull_meV_per_atom": 188, "magnetic_order": "none"}, "notes_on_the_results": {"notes": ["Electrons, whose edge lies at the zone-boundary point k = (0.5, −0.5, 0): 3.46 mₑ along a, 26.3 at 5° from [01−1] and 430 at 11° from [011], with a harmonic mean of 9.12. Their density-of-states mass, with all bands and valleys, is 7.45 mₑ. At the edge's own wavevector, the next band lies 1.45 eV higher. Among the states within 0.1 eV of the edge, that vertical distance falls to about 1.38 eV.", "HSE06 puts the valence top at zone-boundary point k = (0, 0, 0.5), so the holes' masses may differ from these.", "The remaining notes are on the crystal's structure and ground state.", "Its volume ends 6% smaller than in the measured structure from which it began. The calculation leaves out thermal and zero-point expansion."], "on_the_method": {"known_error": "We have no test on bands as narrow as its electrons' and holes', whose masses depend strongly on the functional, and whose real carriers often hop as small polarons."}}, "run_times": {"this_property": ["r²SCAN+rVV10 single point with band energies, 6 runs (64 atoms, 16 k-points): from 17 s (bands at 1 k-point) to 2.6 min (bands at 320 k-points) on 16 vCPUs (AMD EPYC), summing to 7.5 min.", "BoltzTraP2, band interpolation and Boltzmann transport (64 atoms, 6 bands, 305 irreducible k-points): 4 s on 4 vCPUs (Intel Xeon).", "Together these used 2.0 vCPU-hours."]}}